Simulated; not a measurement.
{"formula": "LiPd2O4", "space_group": "Imma", "property": "Bader charges", "method": {"name": "r²SCAN, with Bader's analysis of the density", "program": "our DFT code", "known_error": "In our tests on over 100 crystals, our DFT code's and VASP's mean charges of an element differed by 0.01 e in the median, and by about 0.3 e at most, in perchlorates, where our DFT code's match a calculation with all the electrons."}, "notes": ["Sites are numbered by element in the order of the structure's list, and are given only where an element's atoms differ by 0.05 e or more.", "A Bader charge is not an oxidation state: in a salt it's usually smaller, and in an alloy it also counts how the atoms share the space.", "Our own script averages the atoms' charges, and gives any maximum of the density on a bond between two like atoms of a non-metal or metalloid to those atoms.", "The remaining notes are on the crystal's structure and ground state.", "r²SCAN can choose the wrong magnetic order, or give one to a crystal that really has none."], "caution": "The crystal's structure or ground state is in some doubt; see the notes after the results.", "structure": {"cell": {"a": 5.935, "b": 5.987, "c": 8.995}, "sites": [["Li", "4e", 0, 0.25, 0.6398], ["Pd", "4a", 0, 0, 0], ["Pd", "4c", 0.25, 0.25, 0.25], ["O", "8h", 0, 0.0228, 0.2224], ["O", "8i", 0.2255, 0.25, 0.9954]], "relaxed_in": "r²SCAN", "starting_structure": "a calculated one from the Alexandria database"}, "values": {"mean_charges_e": {"Li": 0.91, "Pd": 1.38, "O": -0.92}, "charges_of_unlike_sites_e": {"Pd1": 1.49, "Pd2": 1.26}, "mean_basin_volumes_Å3": {"Li": 3.5, "Pd": 11.8, "O": 13.2}}, "ground_state": {"method": "r²SCAN", "program": "our DFT code", "energy_above_hull_meV_per_atom": 37, "magnetic_order": "antiferromagnetic"}, "notes_on_the_results": {"notes": ["The remaining notes are on the crystal's structure and ground state.", "Without a U, the gap in r²SCAN of a compound with moments on an open d shell can be several times too narrow."]}, "run_times": {"this_property": ["Our DFT code, r²SCAN single point with Bader charges (28 atoms, 150 k-points, spin-polarised): 55 s on 16 vCPUs (Intel Xeon)."]}}